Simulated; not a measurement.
{"fragment": "CCHCCH2O", "formula": "C4H3O", "face": "Ru(10-11)", "about": "Part of a network of reactions for the thermal atomic layer deposition of Ru on itself. The slab was cut from the crystal at rev-vdW-DF2's lattice (a = 2.711, c = 4.276 Å), and is 6.5 Å thick, with its lowest 50% of atoms held. In rev-vdW-DF2 its surface energy is 10% above that of the lowest face that was tried, (0001). In rev-vdW-DF2's tests of this slab with Cl, CO and an adatom, a finer k-mesh than the energies' moved an energy of adsorption by up to 0.02 eV (1.0%), a wider cell (where the site was the same) by 0.008 eV (0.4%), and more held layers by 0.09 eV (4.8%), where the percentages are of those energies' mean size.", "method": "Plane-wave PAW DFT. rev-vdW-DF2 made the structures and vibrations, from starts that learned potentials proposed, and r²SCAN+rVV10, optB88-vdW and RPBE are single points on those structures. optB88-vdW is close kin to rev-vdW-DF2, so their agreement shows little, and RPBE has no dispersion, so it binds large fragments too weakly. A star marks what is adsorbed. Each fragment is alone in its cell on a clean face, where a film that grows is crowded and rough. Energies are electronic, with no zero-point energy unless they say so. The slab is Ru56, with its lowest 28 atoms held, in a cell of 0.93 nm² by 22.5 Å, with a dipole correction. Its k-mesh is 2×2 shifted for structures and 3×3 for energies, which are extrapolated from a Gaussian smearing of 0.2 eV. Each energy had a search for lower electronic states. rev-vdW-DF2's also tested for a magnet, and the other methods have spin only where it found one. Free molecules and solids were relaxed in rev-vdW-DF2 too, in cells and meshes of their own, and each method has one cutoff for them and the slab. Atoms count as bonded within 1.22 times the sum of their covalent radii plus 0.1 Å, and hollows of different stacking aren't told apart. Wavenumbers are with the slab held still, so by the reduced mass the stretch of a bond to one of its atoms is too low, by up to about half where that atom is much the lighter.", "search": "The learned potential PET-MAD relaxed 112 starts, which were made by docking it at random sites. It then tried 96 changes to the lowest. Another learned potential relaxed 144 more starts. DFT relaxed 5 of the proposed structures.", "known_errors": ["Against 9 binding energies of H, O and small molecules on Ru, Rh and Ir, derived from measurements, the mean absolute error was 0.33 eV (29% of the mean size) in rev-vdW-DF2, 0.49 (43%) in r²SCAN+rVV10, 0.33 (29%) in optB88-vdW and 0.29 (25%) in RPBE. In rev-vdW-DF2, all of them were too strong. RPBE's error is mostly that of NH₃ and two alkanes, which it binds too weakly or not at all. In rev-vdW-DF2, 7 differences between them of over 0.2 eV (0.61 on average) were 25% off, and 100% had the right sign. So rev-vdW-DF2 missed our pass mark (0.2 eV and 25%, with differences under 50% off and 85% right in sign). Trends between faces are barely tested. No measured case had a halogen, a precursor or a large ligand, or was on Mo or a compound.", "A random 75 early fragments were searched again, about three times as hard and from another seed. In rev-vdW-DF2 that found a state over 0.1 eV lower (3% of a mean formation energy) in 6 of them, by at most 0.8 eV. The larger ones among them had had about 50 to 65 starts on PET-MAD, where later ones have 112."], "first_starts_that_became_something_else_on_PET-MAD": {"CCHCCHO* + H*": 8, "CCCCH2O* + H*": 3, "CCHCHCHO*": 3, "cyclo[C(CHC)CH2O]*": 2, "others": 3}, "formation_energy_eV": {"reaction": "4 CH4(g) + H2O(g) → CCHCCH2O* + 7.5 H2(g)", "rev-vdW-DF2": 3.29, "r²SCAN+rVV10": 3.66, "optB88-vdW": 3.37, "RPBE": 5.18, "range": "1.89 eV, 49% of their mean size (0.37 eV without RPBE)", "signs": "agree"}, "in_rev-vdW-DF2": {"bonded": "C to 4 Ru; C to 1 Ru; C to 2 Ru; O to 2 Ru", "bonds_to_the_slab_Å": {"C1–Ru(s)": [1.98, 2.04, 2.24, 2.49], "C2–Ru(s)": [2.23], "C4–Ru(s)": [2.07, 2.22], "O8–Ru(s)": [2.09, 2.1]}, "own_bonds_Å": {"C1–C2": 1.44, "C2–H3": 1.1, "C2–C4": 1.41, "C4–C5": 1.49, "C5–H6": 1.11, "C5–H7": 1.11, "C5–O8": 1.43}, "bader_charge_e": -1.23, "bader_charges_e": {"C1": -0.52, "C2": -0.08, "H3": 0.06, "C4": -0.26, "C5": 0.49, "H6": 0.03, "H7": 0.02, "O8": -0.97}, "work_function_eV": {"clean": 5.2, "with_it": 4.62}, "d_band_centre_of_the_bonded_atoms_when_clean_eV": -1.38, "largest_move_of_a_slab_atom_Å": 0.16, "wavenumbers_cm-1": "179 188 278 323 327 347 374 387 445 542 603 800 941 954 1059 1107 1176 1225 1296 1378 1411 2876 2914 3008", "poses_and_their_eV_above_it_on_the_structures_mesh": [["C to 4 Ru; C to 1 Ru; C to 2 Ru; O to 2 Ru", 0.0], ["C to 4 Ru; C to 1 Ru; C to 2 Ru; O to 2 Ru", 0.06], ["C to 4 Ru; C to 1 Ru; C to 2 Ru; O to 1 Ru", 0.15], ["C to 4 Ru; C to 1 Ru; C to 2 Ru; O to 1 Ru", 0.3], ["C to 3 Ru; C to 1 Ru; C to 2 Ru; O to 2 Ru", 0.42]], "structure_Å": "C1 0.00 0.00 0.95; C2 -0.20 0.98 1.99; H3 -0.74 0.79 2.92; C4 0.36 2.20 1.56; C5 0.36 3.46 2.36; H6 1.32 3.58 2.89; H7 -0.46 3.48 3.10; O8 0.21 4.59 1.48; Ru(s) 1.37 1.74 -0.19; Ru(s) 1.34 -1.00 -0.21; Ru(s) -1.32 -1.15 0.03; Ru(s) -1.26 1.67 0.14; Ru(s) 1.35 4.43 -0.27; Ru(s) -1.35 4.44 0.09"}, "run_times": ["a search for a fragment's poses with the learned potential PET-MAD (64 atoms): 464 s on 16 vCPUs (AMD EPYC).", "relaxations with a learned potential, and not DFT (64 atoms): 20 s on one shared H100.", "rev-vdW-DF2 relaxation of a slab, 6 runs (56 to 64 atoms): 27 to 160 s each on 16 vCPUs (AMD EPYC, Intel Xeon).", "rev-vdW-DF2 single point on a slab, with a search for lower electronic states, 3 runs (56 to 64 atoms): 19 to 635 s each on 16 vCPUs (AMD EPYC, Intel Xeon).", "r²SCAN+rVV10 single point on a slab, with a search for lower electronic states, 2 runs (56 to 64 atoms): 134 to 140 s each on 16 vCPUs (AMD EPYC, Intel Xeon).", "optB88-vdW single point on a slab, with a search for lower electronic states, 2 runs (56 to 64 atoms): 45 to 62 s each on 16 vCPUs (AMD EPYC, Intel Xeon).", "RPBE single point on a slab, with a search for lower electronic states, 2 runs (56 to 64 atoms): 65 to 100 s each on 16 vCPUs (Intel Xeon).", "rev-vdW-DF2 force constants of an adsorbate by finite differences in the DFT code, 2 runs (64 atoms): 264 to 821 s each on 16 vCPUs (AMD EPYC, Intel Xeon)."]}